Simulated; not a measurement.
{"formula": "CoGe2", "space_group": "Fm-3m", "property": "orbital make-up of the electronic states", "method": {"name": "r²SCAN, with Löwdin's projections of the states", "program": "our DFT code", "known_error": "In our tests on 61 crystals, our DFT code and VASP agreed within 0.05 eV on a centre and 1 point on a share nine times in ten, but another choice of orbitals often changes a share by 10 to 60% of itself, and typically moves a centre by 0.1 eV, or by 0.3 for an early metal's d and 0.7 for a metal's p."}, "notes": ["Our DFT code projects the states on free atoms' orbitals, made orthogonal by Löwdin's method, and our own script averages over energy, so counts and shares are approximate.", "A shell's centre is the mean energy of the middle 80% of its filled states, over all its element's atoms, and its marks are the means around their 10% and 90% points. Its count includes its share of the bonds, so a formally empty shell has one too.", "Energies are from the Fermi level, and states are counted down to −12 eV, or −17 for Ge 4s and Ge 4p. A shell may have gaps between its marks, so its centre is a mean and needn't be a level. Weight in a distant band can pull a mark far out, and the centre too.", "Densities of states are of both spins, and are converged to about 5%, except beside narrow peaks and in dips. Those at the Fermi level are averaged over about 0.1 eV, so beside a steep edge they take in its tail.", "The rest of the states lies in shells that aren't named, such as most elements' outer s, or in no orbital, as between the atoms. Most metals' empty p shells aren't projected on, so their neighbours' counts and shares take in part of that weight.", "The remaining notes are on the crystal's structure and ground state.", "r²SCAN puts the magnetic metals Cr, Fe and Co too low in energy beside many of their compounds, so one that has been made can seem unstable, most of all where that element is among its competing phases."], "values": {"filled_shells": {"Co 3d": {"electrons_per_atom": 8.1, "centre_eV": -1.67, "lower_mark_eV": -3.9, "upper_mark_eV": -0.6}, "Ge 4s": {"electrons_per_atom": 1.4, "centre_eV": -8.9, "lower_mark_eV": -12.0, "upper_mark_eV": -3.7}, "Ge 4p": {"electrons_per_atom": 2.7, "centre_eV": -4.15, "lower_mark_eV": -9.5, "upper_mark_eV": -0.9}}, "states_at_the_fermi_level_per_eV_per_atom": 0.42, "mean_states_per_eV_per_atom_in_ranges_from_the_fermi_level": {"−1.5 to 0 eV": 1.25, "−0.3 to 0 eV": 0.59, "0 to 0.3 eV": 0.33, "0 to 1.5 eV": 0.3}, "shares_at_the_fermi_level_percent": {"Co 3d": 51, "Ge 4p": 38, "Ge 4s": 6, "the rest": 5}, "states_at_the_fermi_level_per_eV_per_atom_of_its_element": {"Co 3d": 0.64, "Ge 4s": 0.037, "Ge 4p": 0.24}}, "structure": {"cell": {"a": 5.601}, "sites": [["Co", "4a", 0, 0, 0], ["Ge", "8c", 0.25, 0.25, 0.25]], "relaxed_in": "r²SCAN", "starting_structure": "a calculated one from the Alexandria database"}, "ground_state": {"method": "r²SCAN", "program": "our DFT code", "energy_above_hull_meV_per_atom": 62, "magnetic_order": "none"}, "notes_on_the_results": {"notes": ["Within 1.5 eV of the Fermi level the density of states, per eV and atom and averaged over about 0.1 eV, is highest (2.49) at −1.30 eV. It stays above half of that from −1.63 to −1.07 eV, which reaches beyond those 1.5 eV. Within 1.5 eV of the Fermi level it is lowest (0.22) at +0.75 eV."]}, "run_times": {"this_property": ["Our DFT code, r²SCAN single point with density of states (3 atoms, 11×11×11 k-mesh, 20×20×20 k-mesh for the density of states): 7 s on 4 vCPUs (AMD EPYC)."]}}